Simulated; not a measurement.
{"formula": "NaCa4(BO3)3", "space_group": "Ama2", "property": "relaxed structure and formation energy", "method": {"name": "r²SCAN", "program": "dft", "known_error": "On oxides and halides in our tests, it missed measured formation enthalpies by 0.07 eV per atom and volumes by 1% on average. Its competing phases and elements may have used any of our builds. Put on one zero, their energies agreed within 0.13 meV per atom in nine of ten, but about one magnetic run in fifty ended in another state."}, "notes": ["The hull is built from a list of measured and predicted phases of these elements, in the same method. Most of those were relaxed by a learned potential and then loosely by DFT, which in a few left the potential's cell as it was.", "A label such as Ca1 counts that element's sites, in the structure's order.", "The formation energy is relative to bcc Na, fcc Ca, α-rhombohedral B and O₂ molecules.", "Our list of phases has no other structure of this formula, so none was compared.", "The gap in r²SCAN is typically 20 to 30% too narrow, by our tests."], "caution": "Some of these results are doubtful; see the notes after them.", "structure": {"cell": {"a": 10.655, "b": 11.205, "c": 6.469}, "sites": [["Na", "4b", 0.25, 0.0727, 0.0051], ["Ca", "4a", 0, 0, 0.4318], ["Ca", "4b", 0.25, 0.3497, 0.205], ["Ca", "8c", 0.0282, 0.2861, 0.5719], ["B", "4a", 0, 0, 0.8558], ["B", "4b", 0.25, 0.1217, 0.4189], ["B", "4b", 0.25, 0.3286, 0.7792], ["O", "4a", 0, 0, 0.0672], ["O", "4b", 0.25, 0.0458, 0.5828], ["O", "4b", 0.25, 0.3602, 0.5744], ["O", "8c", 0.0284, 0.3964, 0.2506], ["O", "8c", 0.1389, 0.161, 0.3255], ["O", "8c", 0.1386, 0.3107, 0.885]], "relaxed_in": "r²SCAN", "before_relaxation": {"source": "a measured one from the Crystallography Open Database", "space_group": "Ama2", "cell": {"a": 10.68, "b": 11.286, "c": 6.485}, "sites": [["Na", "4b", 0.25, 0.0787, 0], ["Ca", "4a", 0, 0, 0.4319], ["Ca", "4b", 0.25, 0.3516, 0.2057], ["Ca", "8c", 0.0281, 0.2851, 0.5734], ["B", "4a", 0, 0, 0.852], ["B", "4b", 0.25, 0.117, 0.408], ["B", "4b", 0.25, 0.329, 0.773], ["O", "4a", 0, 0, 0.061], ["O", "4b", 0.25, 0.049, 0.5777], ["O", "4b", 0.25, 0.3582, 0.5786], ["O", "8c", 0.0322, 0.3972, 0.2523], ["O", "8c", 0.1368, 0.1683, 0.3254], ["O", "8c", 0.1407, 0.3045, 0.887]]}}, "values": {"formation_energy_eV_per_atom": -3.013, "energy_above_hull_meV_per_atom": 3, "cohesive_energy_eV_per_atom": 6.16, "band_gap_eV": 4.86, "gap_is_direct": false, "least_direct_gap_eV": 4.88, "density_g_per_cm3": 3.09, "volume_Å3_per_atom": 11.36, "magnetic_order": "none", "dimensions_of_bonding": 3, "is_polar": true, "nearest_neighbours_Å": {"B–O": 1.36, "Ca–O": 2.33, "Na–O": 2.42}, "neighbours": {"Na": "8 O at 2.42 to 3.02 Å [4 more O at 3.41 to 3.49 Å]", "Ca1": "9 O at 2.36 to 2.88 Å", "Ca2 and Ca3": "8 O at 2.33 to 2.55 Å", "B1, B2 and B3": "3 O at 1.36 to 1.40 Å", "O1": "1 B at 1.37 Å, 3 Ca (1 at 2.36 and 2 at 2.42 Å) and 2 Na at 2.81 Å", "O2": "1 B at 1.36 Å, 3 Ca (1 at 2.33 and 2 at 2.88 Å) and 1 Na at 2.75 Å", "O3": "1 B at 1.37 Å, 3 Ca (1 at 2.39 and 2 at 2.51 Å) and 1 Na at 2.42 Å", "O4": "1 B at 1.38 Å and 4 Ca (1 at 2.39, 2 at 2.42 and 1 at 2.44 Å)", "O5": "1 B at 1.40 Å, 4 Ca (2 at 2.43, 1 at 2.49 and 1 at 2.55 Å) and 1 Na at 2.58 Å", "O6": "1 B at 1.39 Å, 4 Ca at 2.36 to 2.60 Å and 1 Na at 3.02 Å"}, "shortest_distances_of_other_pairs_Å": {"Na–B": 2.73, "Ca–B": 2.74, "Na–Ca": 3.16, "Ca–Ca": 3.34}, "lowest_mixture_of_other_formulas": [{"formula": "Ca3(BO3)2", "space_group": "R-3c", "share_of_atoms": 0.647, "formation_energy_eV_per_atom": -3.146, "structure_is_from": "the Materials Project"}, {"formula": "NaCaBO3", "space_group": "Pc", "share_of_atoms": 0.353, "formation_energy_eV_per_atom": -2.776, "structure_is_from": "the Materials Project"}], "energy_above_that_mixture_meV_per_atom": 3}, "measured": ["Measured at 295 K: a = 10.680 Å, b = 11.286 Å and c = 6.485 Å (Wu et al., Inorganic Chemistry, 2006; COD 1101148). The relaxed volume is 1.2% smaller. In the measured cell, the relaxed fractional coordinates put every atom within 0.09 Å of its measured place.", "Measured: density 3.056 g/cm³ (polycrystal, X-ray density, powder X-ray diffraction).", "Measured: volume 11.50 Å³/atom (295 K, diffraction)."], "notes_on_the_results": {"notes": ["A learned potential took the relaxation's first steps, and DFT finished it. Its relaxation looked for no distortion of lower symmetry, except any that an order of spins or orbitals brings. A separate calculation of its harmonic phonons, in the same method, gave an imaginary mode. That may mean that the crystal would distort at 0 K. These values are for the structure as given.", "Through its 8 O, Na shares faces with 3 Ca, edges with 5 Ca and 2 B, and corners with 2 Na, 8 Ca and 4 B. Through its 9 O, Ca1 shares faces with 6 Ca, edges with 2 Na and 3 B, and corners with 4 Na, 6 Ca and 3 B. Through its 8 O, Ca2 shares faces with 1 Na and 6 Ca, edges with 1 Na and 2 B, and corners with 4 Ca and 4 B. Through its 8 O, Ca3 shares faces with 1 Na and 6 Ca, edges with 1 Na and 2 B, and corners with 2 Na, 4 Ca and 4 B. Through its 3 O, B1 shares edges with 3 Ca, and corners with 2 Na and 5 Ca. Through their 3 O, B2 and B3 each share edges with 1 Na and 3 Ca, and corners with 1 Na and 5 Ca.", "The relaxed crystal is itself among the listed phases, one from the Materials Project, and the Materials Project or the COD lists a sample in its space group.", "No moments survive from a start with parallel spins.", "The band gap is indirect, from the zone-boundary point k = (0, 1, 0) to Γ. The least direct gap lies at Γ. Here k is in the reciprocal axes of the conventional cell."]}, "run_times": {"relaxation_and_ground_state": ["The learned potential PET-MAD, first guess at the structure, which DFT may not use (34 atoms): 14 s on 4 vCPUs (AMD EPYC).", "r²SCAN single point (34 atoms, 24 k-points, spin-polarised): 40 s on 4 vCPUs (AMD EPYC).", "r²SCAN single point (34 atoms, 108 k-points): 26 s on 16 vCPUs (AMD EPYC).", "r²SCAN relaxation (34 atoms, 24 k-points, 6 steps): 17 s on 16 vCPUs (AMD EPYC).", "r²SCAN single point with band energies (34 atoms, 24 k-points, bands at 35 k-points): 18 s on 16 vCPUs (AMD EPYC).", "r²SCAN single point with band energies (34 atoms, 24 k-points, bands at 8 k-points): 28 s on 4 vCPUs (AMD EPYC).", "Together these used 22 vCPU-minutes."]}}